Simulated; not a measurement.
{"formula": "SrRuO4", "space_group": "I4_1/a", "property": "orbital make-up of the electronic states", "method": {"name": "r²SCAN, with Löwdin's projections of the states", "program": "our DFT code", "known_error": "In our tests on 61 crystals, our DFT code and VASP agreed within 0.05 eV on a centre and 1 point on a share nine times in ten, but another choice of orbitals often changes a share by 10 to 60% of itself, and typically moves a centre by 0.1 eV, or by 0.3 for an early metal's d and 0.7 for a metal's p."}, "notes": ["Our DFT code projects the states on free atoms' orbitals, made orthogonal by Löwdin's method, and our own script averages over energy, so counts and shares are approximate.", "A shell's centre is the mean energy of the middle 80% of its filled states, over all its element's atoms, and its marks are the means around their 10% and 90% points. Its count includes its share of the bonds, so a formally empty shell has one too.", "What a shell has below the lowest energy that is counted, as in the 2s bands of N, O and F, is left out, so its count can be short.", "Energies are from the valence-band top, and states are counted down to −12 eV. A shell may have gaps between its marks, so its centre is a mean and needn't be a level. Weight in a distant band can pull a mark far out, and the centre too.", "The shares of the highest filled and the lowest empty state are means over any states that are degenerate with them. Those within 0.3 eV can differ, since a flatter band nearby can outweigh that state.", "The rest of the states lies in shells that aren't named, such as most elements' outer s, or in no orbital, as between the atoms. Most metals' empty p shells aren't projected on, so their neighbours' counts and shares take in part of that weight.", "The empty d shell of Sr is projected on for the shares, and not for the counts.", "The d shell of Sr is wide enough to take in part of the neighbours' states, so its weight in the filled states can be too high.", "The remaining notes are on the crystal's structure and ground state.", "r²SCAN can choose the wrong magnetic order, or give one to a crystal that really has none."], "caution": "The crystal's structure or ground state is in some doubt; see the notes after the results.", "values": {"filled_shells": {"Ru 4d": {"electrons_per_atom": 5.4, "centre_eV": -5.85, "lower_mark_eV": -6.9, "upper_mark_eV": -1.1}, "O 2p": {"electrons_per_atom": 4.8, "centre_eV": -3.92, "lower_mark_eV": -6.5, "upper_mark_eV": -1.8}}, "shares_within_0.3_eV_of_the_valence_band_top_percent": {"O 2p": 57, "Ru 4d": 38, "Sr 4d": 3, "the rest": 2}, "shares_within_0.3_eV_of_the_conduction_band_bottom_percent": {"Ru 4d": 50, "O 2p": 42, "Sr 4d": 4, "the rest": 3}, "shares_of_the_highest_filled_state_percent": {"O 2p": 59, "Ru 4d": 37, "Sr 4d": 1, "the rest": 2}, "shares_of_the_lowest_empty_state_percent": {"Ru 4d": 52, "O 2p": 38, "Sr 4d": 6, "the rest": 4}}, "structure": {"origin_choice": 2, "cell": {"a": 5.379, "c": 12.096}, "sites": [["Sr", "4a", 0, 0.25, 0.125], ["Ru", "4b", 0, 0.25, 0.625], ["O", "16f", 0.1368, 0.0102, 0.7052]], "relaxed_in": "r²SCAN", "starting_structure": "a calculated one from the Open Quantum Materials Database"}, "ground_state": {"method": "r²SCAN", "program": "our DFT code", "energy_above_hull_meV_per_atom": 0, "magnetic_order": "antiferromagnetic"}, "notes_on_the_results": {"notes": ["The remaining notes are on the crystal's structure and ground state.", "An estimate puts this formula's other structure higher. It rests on a stored DFT result in VASP's r²SCAN, shifted by a fit to the scale of our DFT code's r²SCAN. Only the shift depends on a structure that a learned potential relaxed.", "Without a U, the gap in r²SCAN of a compound with moments on an open d shell can be several times too narrow.", "The ground state leaves out spin–orbit coupling, which is strong on Ru, and can change or remove the moments, and with them the order and any gap."]}, "run_times": {"this_property": ["Our DFT code, r²SCAN single point with density of states, 2 runs (24 atoms, 100 k-points, 648-point k-mesh for the density of states, spin-polarised): 2.1 to 2.4 min each on 16 vCPUs (AMD EPYC).", "Of these, the runs added for the analysis of the shells used 38 vCPU-minutes.", "Of these, the runs added for the analysis of the band edges used 34 vCPU-minutes."]}}